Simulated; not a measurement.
{"formula": "YMgAg6", "space_group": "C2/m", "property": "Bader charges", "method": {"name": "r²SCAN, with Bader's analysis of the density", "program": "our DFT code", "known_error": "In our tests on over 100 crystals, our DFT code's and VASP's mean charges of an element differed by 0.01 e in the median, and by about 0.3 e at most, in perchlorates, where our DFT code's match a calculation with all the electrons."}, "notes": ["Sites are numbered by element in the order of the structure's list, and are given only where an element's atoms differ by 0.05 e or more.", "A Bader charge is not an oxidation state: in a salt it's usually smaller, and in an alloy it also counts how the atoms share the space.", "Our own script averages the atoms' charges, and gives any maximum of the density on a bond between two like atoms of a non-metal or metalloid to those atoms.", "Electrons between the atoms, as in an electride, count as an atom's unless the density has a maximum there."], "values": {"mean_charges_e": {"Y": 1.71, "Mg": 1.57, "Ag": -0.55}, "charges_of_unlike_sites_e": {"Ag1": -0.59, "Ag2": -0.51, "Ag3": -0.54}, "mean_basin_volumes_Å3": {"Y": 14.9, "Mg": 6.3, "Ag": 21.5}}, "structure": {"cell": {"a": 9.3, "b": 4.281, "c": 8.462, "beta": 116.81}, "sites": [["Y", "2a", 0, 0, 0], ["Mg", "2c", 0, 0, 0.5], ["Ag", "4i", 0.2473, 0, 0.8611], ["Ag", "4i", 0.2512, 0, 0.3855], ["Ag", "4i", 0.4936, 0, 0.2565]], "relaxed_in": "r²SCAN", "starting_structure": "a calculated one from the Alexandria database"}, "ground_state": {"method": "r²SCAN", "program": "our DFT code", "energy_above_hull_meV_per_atom": 36, "magnetic_order": "none"}, "run_times": {"this_property": ["Our DFT code, r²SCAN single point with Bader charges (8 atoms, 576 k-points): 13 s on 16 vCPUs (AMD EPYC)."]}}